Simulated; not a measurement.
{"formula": "Sc4C2SbSe", "space_group": "P-6m2", "property": "electron–phonon coupling and superconductivity", "method": {"name": "Harmonic phonons and their coupling to the electrons by linear response in PBEsol, with spin–orbit coupling, and then the isotropic Eliashberg equations, with an assumed μ* of 0.13, the conventional value (arXiv:cond-mat/9604124), which we take at the phonons' root mean square energy", "program": "dft", "known_error": "In our tests on 11 heavy superconductors it gave 0.4 to 3.4 times the measured transition temperatures, and typically 0.8 times."}, "notes": ["The mesh of phonons stands for a supercell 17 Å wide. The electrons' smearing of 0.4 eV, with which the phonons were calculated, can hide a weak charge-density wave. For the sums over the Fermi surface, the phonons and their coupling were interpolated onto a much denser mesh.", "A transition temperature of zero means that none was found down to 0.1 K.", "It's in PBEsol since we don't run r²SCAN's linear response with spin–orbit coupling."], "caution": "Some of these results are doubtful; see the notes after them.", "values": {"electron_phonon_coupling_lambda": 0.35, "lambda_by_the_element_that_moves": {"Sc": 0.06, "C": 0.03, "Sb": 0.25, "Se": 0.01}, "three_lowest_branches_share_of_lambda_percent": 74, "most_strongly_coupled_share_of_the_zone_that_gives_half_of_lambda_percent": 26, "superconducting_temperature_K": 0.0, "superconducting_temperature_at_other_mu_star_K": {"0.10": 0.17, "0.16": 0}, "superconducting_temperature_anisotropic_K": 1.8, "sommerfeld_coefficient_with_phonon_enhancement_mJ_per_K2_per_mol_of_formula_units": 6.0, "states_of_both_spins_at_fermi_level_per_eV_per_atom": 0.23, "plasma_energy_eV": 3.2, "root_mean_square_fermi_speed_1e6_m_per_s": 0.54, "coupling_weighted_logarithmic_mean_phonon_energy_meV": 9.7, "coupling_weighted_root_mean_square_phonon_energy_meV": 21, "lambda_times_mean_square_phonon_energy_meV2": 150, "phonon_energy_below_which_half_of_lambda_lies_meV": 7.3, "highest_phonon_energy_meV": 69}, "structure": {"cell": {"a": 3.47, "c": 13.206}, "sites": [["Sc", "2g", 0, 0, 0.3587], ["Sc", "2h", "1/3", "2/3", 0.1768], ["C", "2i", "2/3", "1/3", 0.2654], ["Sb", "1a", 0, 0, 0], ["Se", "1d", "1/3", "2/3", 0.5]], "relaxed_in": "r²SCAN", "starting_structure": "a calculated one from the Open Quantum Materials Database"}, "ground_state": {"method": "r²SCAN", "program": "dft", "energy_above_hull_meV_per_atom": 3, "magnetic_order": "none"}, "notes_on_the_results": {"notes": ["A separate calculation in r²SCAN, without spin–orbit coupling, found an imaginary harmonic phonon, of 4.1i meV. So the crystal may distort, or its softest phonons may depend much on the method or the meshes, and these values may be well off.", "The values aren't for the structure given, but for the one to which it relaxes again in PBEsol without spin–orbit coupling, where its volume is 2.9% smaller.", "The anisotropic transition temperature is from equations that let the gap vary over the Fermi surface, and follow the density of states away from the Fermi level. Its large difference from the isotropic one may rest on the coupling between a few states, which the mesh may not resolve.", "With an eighth of the points on the mesh for the Fermi surface, λ comes out 6% higher. That is usually mostly the coarser mesh's own error, and no error bar. The full mesh's density of states is within 3% of the converged one. There were 2 runs, in which the phonons' mesh, the k-points and the Fermi surface's mesh stood for supercells of the following widths. At 13, 40 and 105 Å, the softest phonons depended much on their interpolation, and λ was 0.35. The run at 17, 34 and 103 Å gave this result. At q = (0.5, 0, 0.5) in the reciprocal axes of the cell that is given, where a distortion would double the primitive cell, the phonons are merely interpolated, so an instability there could be missed.", "A run warned that the anisotropic equations gave gaps of both signs. An assumed μ* can then stand for too little repulsion, so their transition temperature may be too high."]}, "run_times": {"this_property": ["PBEsol single point, 2 runs (8 atoms): 6 s (98 k-points) and 11 s (900 k-points) on 4 vCPUs (Intel Xeon).", "PBEsol relaxation (8 atoms, 363 k-points, 6 steps): 12 s on 4 vCPUs (Intel Xeon).", "PBEsol+SOC DFPT electron–phonon coupling with its ground state, Boltzmann resistivity and Eliashberg equations, 2 runs (8 atoms): 35 min (432 k-points, 16-point q-mesh, 8,192-point fine k- and q-mesh) and 45 min (400 k-points, 50-point q-mesh, 10,800-point fine k- and q-mesh) on 60 vCPUs (Intel Xeon).", "Together these used 80 vCPU-hours."]}}